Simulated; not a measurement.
{"formula": "RbYNiS3", "space_group": "P2_1/m", "property": "band gap", "method": {"name": "HSE06, without phonons or spin–orbit coupling", "program": "dft", "known_error": "In our tests on 44 magnetic insulators of 3d metals, HSE06 missed the measured gap, mostly an edge of absorption, by 0.7 eV on average, and was usually too wide."}, "notes": ["Whether the gap is direct is judged in the zone of the magnetic cell, which is twice as large as the crystal's primitive cell and folds its bands.", "HSE06 can open a false gap in a magnetic chalcogenide, pnictide or intermetallic compound of V, Cr, Fe, Co or Ni that is really a metal, or make a real gap far too wide: in one of our tests three times the measured one.", "The remaining notes are on the crystal's structure and ground state.", "A non-collinear magnetic order, of which none was calculated, may be lower.", "r²SCAN's large moments can open a gap in a chalcogenide or pnictide of Fe, Co or Ni that is really a metal, as FeSe is, though a real gap may also be over twice as wide.", "r²SCAN+rVV10 can choose the wrong magnetic order, or give one to a crystal that really has none."], "caution": "Some of these results are doubtful; see the notes after them.", "values": {"band_gap_eV": 1.79, "gap_type": "indirect", "least_direct_gap_eV": 1.98}, "structure": {"cell": {"a": 8.978, "b": 3.931, "c": 9.199, "beta": 108.3}, "sites": [["Rb", "2e", 0.198, 0.25, 0.2309], ["Y", "2e", 0.6666, 0.25, 0.1442], ["Ni", "2e", 0.0798, 0.25, 0.5912], ["S", "2e", 0.1206, 0.25, 0.8476], ["S", "2e", 0.5365, 0.25, 0.8377], ["S", "2e", 0.8228, 0.25, 0.4637]], "relaxed_in": "r²SCAN+rVV10", "starting_structure": "a calculated one from the Open Quantum Materials Database"}, "ground_state": {"method": "r²SCAN+rVV10", "program": "dft", "energy_above_hull_meV_per_atom": 84, "band_gap_eV": 0.21, "magnetic_order": "antiferromagnetic"}, "notes_on_the_results": {"notes": ["HSE06's state is the lower of two that were found with the d or f orbitals filled differently, by 29 meV per atom.", "The remaining notes are on the crystal's structure and ground state.", "In its magnetic order, a distortion strains the crystal by up to 0.5% and shifts atoms by up to 0.02 Å, which is averaged out in the structure that is given."]}, "run_times": {"this_property": ["HSE06 single point with band energies, 2 runs (24 atoms, 18 k-points, bands at 6 k-points, spin-polarised): 42 s to 1.9 min each on 32 vCPUs.", "PBEsol+U single point, 2 runs (24 atoms, 8 k-points, spin-polarised): 12 s each on 4 vCPUs (AMD EPYC).", "PBEsol+U search for the lowest filling of the orbitals (24 atoms, 8 k-points, spin-polarised, light settings): 4.8 min on 4 vCPUs (AMD EPYC).", "Together these used 1.7 vCPU-hours."]}}